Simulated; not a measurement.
{"formula": "VSe2", "space_group": "C2/m", "property": "relaxed structure and ground state", "method": {"name": "PBE+U (U = 2.4 eV on V)", "program": "dft", "in_general": "The crystal is relaxed with density functional theory in a plane-wave PAW code, using PBE+U, with spin. That is PBE, a GGA functional, with Dudarev's U of 2.4 eV on V, 2.8 eV on Cr, 3.9 eV on Mn, 3.5 eV on Fe, 3.32 eV on Co, 6.2 eV on Ni, 4.38 eV on Mo and 6.2 eV on W. DFT starts from a learned potential's guess (PET-MAD or PET-OMat) where that lies near the starting structure, and from the starting structure too where the guess goes far. A few collinear magnetic orders are tried wherever a moment survives, and the relaxation keeps the starting symmetry unless such an order, or an order of the orbitals, lowers it. All this is at 0 K, for perfectly ordered crystals, without zero-point energy, spin–orbit coupling or long-range dispersion forces. Each U acts on the metal's d orbitals, made orthogonal to its neighbours' orbitals. The values are those that Wang et al. use (2021, Sci. Rep. 11, 15496), but we refitted V's, Cr's and Fe's to measured enthalpies, since theirs act on other orbitals and are too strong on these. With a U the d electrons can settle in several states, so the DFT code searches for the lowest within the cell. Where its orbitals have less symmetry than the crystal, the atoms are free to follow.", "caveats": ["The U was chosen for oxides and halides, and favours moments. In our tests of r²SCAN+U the alloy FeAl, which has no magnetic order, got 2.7 μB on Fe."]}, "notes": ["The U was chosen for oxides and halides, and favours moments. In our tests of r²SCAN+U the alloy FeAl, which has no magnetic order, got 2.7 μB on Fe."], "structure": {"cell": {"a": 5.843, "b": 3.583, "c": 6.978, "beta": 90.06}, "sites": [["V", "2a", 0, 0, 0], ["Se", "4i", 0.333, 0, 0.7774]], "relaxed_in": "PBE+U (U = 2.4 eV on V)", "starting_structure": "a calculated one from the Materials Project", "before_relaxation": {"space_group": "P-3m1", "cell": {"a": 3.426, "c": 6.35}, "sites": [["V", "1a", 0, 0, 0], ["Se", "2d", "1/3", "2/3", 0.2413]]}}, "values": {"volume_Å3_per_atom": 24.35, "density_g_per_cm3": 4.75, "band_gap_eV": 0.0, "magnetic_order": "ferromagnetic", "net_spin_moment_μB_per_formula_unit": 1.21, "largest_atomic_spin_moment_μB": 1.47}, "notes_on_the_results": {"notes": ["Relaxed VSe₂: space group C2/m, 3 atoms in the primitive cell, 24.35 Å³ per atom, 4.75 g/cm³", "The crystal began in space group P-3m1 with 3 atoms in the primitive cell, and lost some of that symmetry.", "Neighbours: V has 6 Se (2 at 2.49 and 4 at 2.56 Å) [VSe₆ octahedron, angles 85 to 95°]. Se has 3 V (1 at 2.49 and 2 at 2.56 Å). The shortest V–V distance is 3.43 Å.", "The strongest bonds, judged by their lengths, form layers, and the shortest contact between those is Se–Se at 4.34 Å.", "DFT ends in this structure both from the starting structure and from a learned potential's guess.", "Formation energy: not given, since in PBE+U it is measured from an energy of V fitted to oxides and halides, which may not hold here. In our tests in r²SCAN+U such fitted energies put FeS₂, MoS₂, VN, WC and NiAl 0.3 to 0.6 eV per atom above their measured enthalpies.", "Energy above competing phases: not given, for the same reason.", "Magnetism: undecided, since the lowest states are too close to rank with confidence. The results here are for one of them, which is ferromagnetic, with a net moment of 1.21 μB per formula unit (μ₀M = 0.193 T). The moments within atomic spheres, whose radii are about 0.4 of each atom's shortest bond and so grow with it, are V 1.47, Se −0.17 μB.", "This is the lowest state found from 15 collinear starts. On the structure relaxed from parallel spins, rougher runs with fewer k-points give the states these energies in meV per V, by the share of V–V pairs that are opposed: parallel, 0; none at 3.43 Å and all at 6.95 Å, +0.1; half at 3.43 Å and all at 6.95 Å, +37; all at 3.43 Å and none at 6.95 Å, +41. The list leaves out further states, from +42 up.", "Occupations of the d shells' natural orbitals, out of 1 for each spin, with U = 2.4 eV on V: V, majority 0.94, 0.61, 0.52, 0.35, 0.30 and minority 0.36, 0.32, 0.11, 0.10, 0.07.", "These electrons may settle in several states, and this is the lowest that a search found in this cell. Their orbitals have less symmetry than the starting structure, and the atoms were free to follow. A run that starts from free atoms' orbitals, with high parallel spins, ends instead in another metallic state. Before any relaxation, that lies 5 meV per atom above the lowest state that a search of the orbitals finds.", "Band gap (PBE+U): none, so it is a metal. Its electrons could fill whole bands, but these overlap the next by at least 1.42 eV. The density of states at the Fermi level, averaged over about 0.1 eV, is 0.26 per eV per atom. Its spin polarisation is 45%, in favour of the majority spin."], "on_the_method": {"caveats": ["Formation energy: not given, since in PBE+U it is measured from an energy of V fitted to oxides and halides, which may not hold here. In our tests in r²SCAN+U such fitted energies put FeS₂, MoS₂, VN, WC and NiAl 0.3 to 0.6 eV per atom above their measured enthalpies."]}}, "run_times": {"this_calculation": ["PBE+U single point, 6 runs (spin-polarised): from 3 s (3 atoms, 196 k-points) to 17 s (12 atoms, 120 k-points, light settings) on 4 vCPUs, summing to 45 s.", "PBE+U search for the lowest filling of the orbitals, 5 runs (3 atoms, spin-polarised, light settings): from 4 s (36 k-points) to 22 s (75 k-points) on 4 vCPUs, summing to 71 s.", "PBE+U single point, 44 runs: from 4 s (3 atoms, 196 k-points, spin-polarised) to 30 s (12 atoms, 108 k-points, spin-polarised, light settings) on 4 vCPUs, summing to 6.4 min.", "PBE+U single point (12 atoms, 144 k-points, spin-polarised, light settings): 8 s on 16 vCPUs (AMD EPYC).", "PBE+U relaxation, 6 runs (3 atoms, spin-polarised): from 6 s (192 k-points, 2 steps) to 49 s (576 k-points, 11 steps) on 4 vCPUs (AMD EPYC), summing to 2.2 min.", "PBE+U relaxation, 8 runs (spin-polarised): from 16 s (6 atoms, 288 k-points, 11 steps) to 77 s (6 atoms, 1,568 k-points, 5 steps) on 16 vCPUs, summing to 5.2 min.", "PBE+U single point with band energies (3 atoms, 3,136 k-points, bands at 798 k-points, spin-polarised): 23 s on 16 vCPUs (Intel Xeon).", "Together these used 2.2 vCPU-hours."]}}